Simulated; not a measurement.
{"formula": "CsAuI3", "space_group": "I4/mmm", "property": "relaxed structure and ground state", "method": {"name": "BLYP", "program": "dft", "in_general": "The crystal is relaxed with density functional theory in a plane-wave PAW code, using BLYP, a GGA functional, with spin. DFT starts from a learned potential's guess (PET-MAD or PET-OMat) where that lies near the starting structure, and from the starting structure too where the guess goes far. A few collinear magnetic orders are tried wherever a moment survives, and the relaxation keeps the starting symmetry unless such an order lowers it. All this is at 0 K, for perfectly ordered crystals, without zero-point energy, spin–orbit coupling, a Hubbard U or long-range dispersion forces.", "caveats": ["Spin–orbit coupling, which is left out, may narrow this gap. In our tests on 207 iodides, pooled over methods from PBE and r²SCAN to hybrids and G₀W₀, it took 0.2 eV off the gap in the median, and up to 0.5."]}, "values": {"volume_Å3_per_atom": 51.97, "density_g_per_cm3": 4.54, "formation_energy_eV_per_atom": -0.776, "band_gap_eV": 0.81, "least_direct_gap_eV": 0.99, "magnetic_order": "none"}, "structure": {"cell": {"a": 8.89, "c": 13.151}, "sites": [["Cs", "4d", 0, 0.5, 0.25], ["Au", "2a", 0, 0, 0], ["Au", "2b", 0, 0, 0.5], ["I", "4e", 0, 0, 0.2011], ["I", "8h", 0.282, 0.282, 0]], "relaxed_in": "BLYP", "starting_structure": "a measured one from the Crystallography Open Database", "before_relaxation": {"space_group": "I4/mmm", "cell": {"a": 8.284, "c": 12.092}, "sites": [["Cs", "4d", 0, 0.5, 0.25], ["Au", "2a", 0, 0, 0], ["Au", "2b", 0, 0, 0.5], ["I", "4e", 0, 0, 0.2139], ["I", "8h", 0.2742, 0.2742, 0]]}}, "measured": ["Measured at 297 K: a = 8.284 Å and c = 12.092 Å (Matsushita et al., Acta Crystallographica C, 1997; COD 2006239). The relaxed volume is 25.2% larger. In the measured cell, the relaxed fractional coordinates put every atom within 0.16 Å of its measured place."], "notes_on_the_results": {"notes": ["Relaxed CsAuI₃: space group I4/mmm, 10 atoms in the primitive cell, 51.97 Å³ per atom, 4.54 g/cm³", "Neighbours: Cs has 12 I (4 at 4.49 and 8 at 4.57 Å) [distorted CsI₁₂ cuboctahedron]. Au1 has 6 I (2 at 2.64 and 4 at 3.55 Å, the nearest two 180° apart). Au2 has 4 I at 2.74 Å [AuI₄ square]. I1 has 1 Au at 2.64 Å and 4 Cs at 4.49 Å. I2 has 2 Au at 2.74 and 3.55 Å (180° apart) and 4 Cs at 4.57 Å.", "Formation energy: −0.776 eV per atom, from bcc Cs (space group Im-3m), fcc Au (space group Fm-3m) and solid I₂ (space group Cmce).", "Magnetism: no moments survive from a start with parallel spins.", "Band gap (BLYP): 0.81 eV, indirect, from Γ to a point near k = (0.5, 0, 0.06). The least direct gap is 0.99 eV, at the zone-boundary point k = (0.5, 0, 0.5). Spin–orbit coupling, which is left out, may narrow this gap. In our tests on 207 iodides, pooled over methods from PBE and r²SCAN to hybrids and G₀W₀, it took 0.2 eV off the gap in the median, and up to 0.5. Here k is in the reciprocal axes of the conventional cell."]}, "run_times": {"this_calculation": ["BLYP single point, 2 runs (10 atoms): 18 s (3×3×3 k-mesh, spin-polarised) and 29 s (128 k-points) on 4 vCPUs (Intel Xeon).", "BLYP relaxation, 3 runs (10 atoms, 75 k-points): from 10 s (2 steps) to 49 s (7 steps) on 4 vCPUs, summing to 75 s.", "BLYP single point with band energies, 2 runs (10 atoms, 75 k-points): 19 s (bands at 19 k-points) and 38 s (bands at 35 k-points) on 4 vCPUs (Intel Xeon).", "Together these used 12 vCPU-minutes."]}}